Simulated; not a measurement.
{"conductor": "TaSi2 (C40)", "space_group": "P6_222 (180)", "shape": "a free-standing (10-10) film with both faces ending in Si that, as cut, lies 0.66 Å above the next layer, of Si", "atoms_in_the_bare_cut's_repeat": "Ta11Si24", "nominal_thickness_nm_at_r²SCAN's_lattice": 1.61, "series": ["The (10-10) films of TaSi2 (C40) with both faces ending in Si that, as cut, lies 0.66 Å above the next layer, of Si", "Conductors' bare films of about 1.8 nm in thickness"], "about": "The ballistic conductance counts the channels that are open along the current, with the atoms at rest. It's the most that this perfect periodic structure could pass, with ideal contacts, and isn't a resistivity: a real line conducts far less once it's longer than a mean free path, and roughness can scatter its surface's states most.", "method": "Plane-wave PAW DFT in VASP, in r²SCAN, PBEsol, RPBE and PBEsol+SOC, at 450 eV, with the datasets Si and Ta_pv, about 15 Å of vacuum and no dipole correction. The structure is r²SCAN's, and in PBEsol and RPBE it's scaled evenly to that method's own bulk volume, without being relaxed again. PBEsol+SOC adds spin–orbit coupling to PBEsol's converged potential, without further self-consistency. The self-consistent run, which gives the work function, has a Gaussian smearing of 0.06 eV, and k-points that span 60 Å or more. In its fixed potential we took the bands and their slopes at 70 k-points in r²SCAN. Our own script then continued each level linearly across its cell of that mesh, found the chemical potential at 300 K, and averaged the number of open channels over the electrons' energies. The bulk's values are calculated likewise, along the same direction. The nominal thickness is that of a layer that holds the conductor's atoms at the bulk's mean volume for an atom. The excess energy is at 0 K, over as much of the bulk crystal as its atoms make, with the rest as diamond Si. That is a lower bound, as the conductor may form a richer compound before it can stand beside that element. 1 fΩ m² is 10⁻¹⁵ Ω m², and one quantum is 77.5 µS.", "structure_found_by": "It's a flat cut through the crystal. It keeps r²SCAN's bulk lattice along its plane, in the shortest repeat. PBEsol relaxed all its atoms, both as cut and from a shaken start with no symmetry. The shaken one ended no lower, to within 10 meV, so r²SCAN then relaxed the other. Longer repeats and other packings weren't searched, so it needn't be the lowest form, and a real film might reconstruct or break up. r²SCAN's relaxation has 0.1 eV of smearing, and k-points that span 40 Å or more. With those it also tried a start with parallel moments and one with mixed signs. No moment of 0.1 μB stayed that lowers the cell by 3 meV, so the final runs start with no spin.", "tests": "Our sums gave free electrons' exact conductance within 1% in one, two and three dimensions, but they can miscount at a node or a small gap, usually upwards, unless the mesh there is very fine. Several metals' bulk conductances are within about 1% of those that a second code, our DFT code, gave by another method, and CoSi's and CuAl2's within 3%. A finer mesh moved most tested bulks' by at most about 1%. In seven films, of Cu, Ru, Mo, NiAl, MoP, CoSi and NbAs, a cutoff of 600 eV, 5 Å more vacuum, denser k-points or a finer mesh for the bands moved r²SCAN's conductance by at most 1.1%, its excess energy by 0.4% and its work function by 0.03 eV (0.7%). ", "lab_check": "The conductance hasn't been checked against measurements. The work functions missed our check, on 24 clean faces of ten elements, in films of 1.5 nm or more, against Derry, Kern and Worth's recommended values (as arXiv:1902.07811 quotes them). On average r²SCAN's were 0.28 eV (5.9%) off, PBEsol's 0.20 eV (4.2%) and RPBE's 0.41 eV (8.7%), mostly too low, where our mark was 5%. Their changes between faces were 38 to 43% off, against a mark of 35%, though about 89% had the right sign.", "results": {"r²SCAN": {"ballistic_conductance_along": {"[1-210]": {"in_quanta_of_2e2_over_h_per_nm_of_width": 5.03, "per_area_of_the_cross_section_per_fOhm_m2": 0.242, "the_bulk's_per_fOhm_m2": 0.373, "over_the_bulk's": 0.649, "quanta_with_the_chemical_potential_shifted_by_eV": {"-0.2": 4.43, "-0.1": 4.55, "+0.1": 5.04, "+0.2": 4.08}, "conductivity_over_the_bulk's_if_all_states_had_one_lifetime": 0.398}, "[0001]": {"in_quanta_of_2e2_over_h_per_nm_of_width": 5.77, "per_area_of_the_cross_section_per_fOhm_m2": 0.277, "the_bulk's_per_fOhm_m2": 0.333, "over_the_bulk's": 0.832, "quanta_with_the_chemical_potential_shifted_by_eV": {"-0.2": 3.94, "-0.1": 4.62, "+0.1": 5.31, "+0.2": 4.14}, "conductivity_over_the_bulk's_if_all_states_had_one_lifetime": 0.276}}, "density_of_states_at_the_chemical_potential_per_eV_and_atom_of_the_conductor": 0.425, "the_bulk's_density_of_states": 0.301, "work_function_eV": 4.45, "excess_energy_eV_per_atom": 0.231, "excess_energy_per_nominal_surface_J_m2": 2.06}, "PBEsol": {"lengths_scaled_by": 0.9975, "ballistic_conductance_along": {"[1-210]": {"in_quanta_of_2e2_over_h_per_nm_of_width": 5.3, "per_area_of_the_cross_section_per_fOhm_m2": 0.256, "the_bulk's_per_fOhm_m2": 0.374, "over_the_bulk's": 0.684, "quanta_with_the_chemical_potential_shifted_by_eV": {"-0.2": 4.75, "-0.1": 4.84, "+0.1": 5.22, "+0.2": 4.56}, "conductivity_over_the_bulk's_if_all_states_had_one_lifetime": 0.437}, "[0001]": {"in_quanta_of_2e2_over_h_per_nm_of_width": 5.98, "per_area_of_the_cross_section_per_fOhm_m2": 0.289, "the_bulk's_per_fOhm_m2": 0.344, "over_the_bulk's": 0.839, "quanta_with_the_chemical_potential_shifted_by_eV": {"-0.2": 4.04, "-0.1": 4.84, "+0.1": 5.57, "+0.2": 4.71}, "conductivity_over_the_bulk's_if_all_states_had_one_lifetime": 0.296}}, "density_of_states_at_the_chemical_potential_per_eV_and_atom_of_the_conductor": 0.448, "the_bulk's_density_of_states": 0.326, "work_function_eV": 4.43, "excess_energy_eV_per_atom": 0.235, "excess_energy_per_nominal_surface_J_m2": 2.11}, "RPBE": {"lengths_scaled_by": 1.0097, "ballistic_conductance_along": {"[1-210]": {"in_quanta_of_2e2_over_h_per_nm_of_width": 5.24, "per_area_of_the_cross_section_per_fOhm_m2": 0.25, "the_bulk's_per_fOhm_m2": 0.37, "over_the_bulk's": 0.676, "quanta_with_the_chemical_potential_shifted_by_eV": {"-0.2": 4.64, "-0.1": 4.66, "+0.1": 5.28, "+0.2": 4.59}, "conductivity_over_the_bulk's_if_all_states_had_one_lifetime": 0.426}, "[0001]": {"in_quanta_of_2e2_over_h_per_nm_of_width": 5.79, "per_area_of_the_cross_section_per_fOhm_m2": 0.276, "the_bulk's_per_fOhm_m2": 0.333, "over_the_bulk's": 0.828, "quanta_with_the_chemical_potential_shifted_by_eV": {"-0.2": 3.78, "-0.1": 4.61, "+0.1": 5.7, "+0.2": 5.05}, "conductivity_over_the_bulk's_if_all_states_had_one_lifetime": 0.295}}, "density_of_states_at_the_chemical_potential_per_eV_and_atom_of_the_conductor": 0.462, "the_bulk's_density_of_states": 0.338, "work_function_eV": 4.33, "excess_energy_eV_per_atom": 0.203, "excess_energy_per_nominal_surface_J_m2": 1.78}, "PBEsol+SOC": {"lengths_scaled_by": 0.9975, "ballistic_conductance_along": {"[1-210]": {"in_quanta_of_2e2_over_h_per_nm_of_width": 4.55, "per_area_of_the_cross_section_per_fOhm_m2": 0.22, "the_bulk's_per_fOhm_m2": 0.372, "over_the_bulk's": 0.59, "quanta_with_the_chemical_potential_shifted_by_eV": {"-0.2": 4.25, "-0.1": 4.54, "+0.1": 4.68, "+0.2": 4.21}, "conductivity_over_the_bulk's_if_all_states_had_one_lifetime": 0.327}, "[0001]": {"in_quanta_of_2e2_over_h_per_nm_of_width": 5.5, "per_area_of_the_cross_section_per_fOhm_m2": 0.265, "the_bulk's_per_fOhm_m2": 0.337, "over_the_bulk's": 0.787, "quanta_with_the_chemical_potential_shifted_by_eV": {"-0.2": 3.69, "-0.1": 4.52, "+0.1": 5.07, "+0.2": 4.42}, "conductivity_over_the_bulk's_if_all_states_had_one_lifetime": 0.262}}, "density_of_states_at_the_chemical_potential_per_eV_and_atom_of_the_conductor": 0.448, "the_bulk's_density_of_states": 0.339}}, "agreement_on_the_conductance_per_area": {"[1-210]": {"range_across_methods_as_percent_of_their_mean": 15, "it_is": "below the bulk's in every method"}, "[0001]": {"range_across_methods_as_percent_of_their_mean": 8, "it_is": "below the bulk's in every method"}}, "inside_the_film": {"about": "In r²SCAN. The shares of the conductance along [1-210] weigh each state by its projections on the atoms' spheres, which favour d orbitals.", "layers": 23, "spacings_of_the_top_layers_in_the_bulk_and_here_A": [[0.656, 0.531], [0.76, 0.662], [0.76, 0.685]], "percent_of_the_conductance_by_layer_from_the_top": [["Si2", 5.2], ["Si", 1.1], ["Ta2", 14.7], ["Si", 1.1], ["Si2", 1.2], ["Ta", 6.1], ["Si2", 1.3], ["Si", 1.0], ["Ta2", 12.6], ["Si", 0.7], ["Si2", 1.1], ["Ta", 7.8], ["Si2", 1.1], ["Si", 0.7], ["Ta2", 12.6], ["Si", 1.0], ["Si2", 1.3], ["Ta", 6.1], ["Si2", 1.2], ["Si", 1.1], ["Ta2", 14.7], ["Si", 1.1], ["Si2", 5.2]]}, "structure_in_r²SCAN": {"repeat_A": [[4.7827, 0.0, 0.0], [0.0, 6.5561, 0.0]], "currents'_directions": {"[1-210]": [1.0, 0.0, 0.0], "[0001]": [0.0, 1.0, 0.0]}, "atoms_A": [["Si", 3.728, 3.033, 7.753], ["Si", 1.055, 5.709, 7.753], ["Si", 2.391, 7.649, 8.284], ["Ta", 1.247, 3.31, 8.946], ["Ta", 3.536, 5.431, 8.946], ["Si", 4.783, 7.649, 9.631], ["Si", 5.909, 5.485, 10.348], ["Si", 3.656, 3.256, 10.348], ["Ta", 2.391, 7.649, 11.05], ["Si", 5.918, 3.272, 11.637], ["Si", 3.647, 5.469, 11.637], ["Si", 4.783, 7.649, 12.328], ["Ta", 3.585, 3.29, 13.081], ["Ta", 1.198, 5.452, 13.081], ["Si", 2.391, 7.649, 13.832], ["Si", 3.529, 5.467, 14.5], ["Si", 1.253, 3.274, 14.5], ["Ta", 4.783, 7.649, 15.15], ["Si", 3.529, 3.274, 15.8], ["Si", 1.253, 5.467, 15.8], ["Si", 2.391, 7.649, 16.468], ["Ta", 1.198, 3.29, 17.219], ["Ta", 3.585, 5.452, 17.219], ["Si", 4.783, 7.649, 17.972], ["Si", 5.918, 5.469, 18.663], ["Si", 3.647, 3.272, 18.663], ["Ta", 2.391, 7.649, 19.25], ["Si", 5.909, 3.256, 19.952], ["Si", 3.656, 5.485, 19.952], ["Si", 4.783, 7.649, 20.669], ["Ta", 3.536, 3.31, 21.354], ["Ta", 1.247, 5.431, 21.354], ["Si", 2.391, 7.649, 22.016], ["Si", 3.728, 5.709, 22.547], ["Si", 1.055, 3.033, 22.547]]}, "run_times": ["r²SCAN relaxation of a bulk crystal, in VASP, 4 runs (2 to 9 atoms): 14 to 241 s each on 16 vCPUs (AMD EPYC, Intel Xeon).", "r²SCAN bands of a bulk crystal, in VASP (9 atoms): 383 s on 32 vCPUs (Intel Xeon).", "PBEsol relaxation of a bulk crystal, in VASP, 4 runs (2 to 9 atoms): 5 to 92 s each on 16 vCPUs (AMD EPYC, Intel Xeon).", "PBEsol bands of a bulk crystal, in VASP (9 atoms): 187 s on 32 vCPUs (AMD EPYC).", "RPBE relaxation of a bulk crystal, in VASP, 4 runs (2 to 9 atoms): 10 to 143 s each on 16 vCPUs (AMD EPYC, Intel Xeon).", "RPBE bands of a bulk crystal, in VASP (9 atoms): 181 s on 32 vCPUs (AMD EPYC).", "PBEsol bands with spin–orbit coupling of a bulk crystal, in VASP (9 atoms): 596 s on 32 vCPUs (AMD EPYC).", "PBEsol relaxation of a film, in VASP, 2 runs (35 atoms): 1,173 to 3,774 s each on 32 vCPUs (AMD EPYC).", "r²SCAN relaxation of a film, in VASP (35 atoms): 1,733 s on 32 vCPUs (AMD EPYC).", "r²SCAN single point of a film, in VASP, 2 runs (35 atoms): 1,542 to 6,804 s each on 32 vCPUs (AMD EPYC, Intel Xeon).", "r²SCAN bands of a film, in VASP (35 atoms): 3,394 s on 32 vCPUs (AMD EPYC).", "r²SCAN single point of a bulk crystal, in VASP, 2 runs (2 to 9 atoms): 27 to 400 s each on 16 vCPUs (AMD EPYC, Intel Xeon).", "PBEsol bands of a film, in VASP (35 atoms): 1,611 s on 32 vCPUs (AMD EPYC).", "PBEsol single point of a bulk crystal, in VASP, 2 runs (2 to 9 atoms): 9 to 136 s each on 16 vCPUs (Intel Xeon).", "RPBE bands of a film, in VASP (35 atoms): 2,328 s on 32 vCPUs (AMD EPYC).", "RPBE single point of a bulk crystal, in VASP, 2 runs (2 to 9 atoms): 9 to 171 s each on 16 vCPUs (AMD EPYC).", "PBEsol bands with spin–orbit coupling of a film, in VASP (35 atoms): 6,638 s on 32 vCPUs (AMD EPYC)."]}